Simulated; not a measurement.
{"formula": "C22H22N4NiO4", "space_group": "P-1", "property": "magnetic ground state among collinear orders", "method": {"name": "r²SCAN+rVV10", "program": "dft", "known_error": "On insulators without a U in our tests, it told rightly whether a magnet has a net moment or is an antiferromagnet in 124 of 135, missed measured ordered moments by 0.4 μB on average, and gave an order to 9 of 22 that really have none. Its competing phases and elements may have used any of our builds. Put on one zero, their energies agreed within 0.13 meV per atom in nine of ten, but about one magnetic run in fifty ended in another state."}, "notes": ["The moments are spins alone, and a site's is that within a sphere whose radius is about 0.4 of its atom's shortest bond.", "A label such as N2 counts that element's sites, in the structure's order.", "Without a U, the gap in r²SCAN+rVV10 of a compound with moments on an open d shell can be several times too narrow."], "caution": "Some of these results are doubtful; see the notes after them.", "structure": {"cell": {"a": 6.054, "b": 9.557, "c": 10.307, "alpha": 63.74, "beta": 85.48, "gamma": 74.19}, "sites": [["N", "2i", 0.0382, 0.6705, 0.5144], ["N", "2i", 0.2571, 0.8066, 0.1525], ["H", "2i", 0.0025, 0.76, 0.7218], ["H", "2i", 0.0967, 0.6334, 0.1756], ["H", "2i", 0.2148, 0.4463, 0.9563], ["H", "2i", 0.2603, 0.0656, 0.5575], ["H", "2i", 0.2542, 0.3815, 0.1446], ["H", "2i", 0.2374, 0.2506, 0.6937], ["H", "2i", 0.2735, 0.8712, 0.5729], ["H", "2i", 0.4516, 0.2842, 0.053], ["H", "2i", 0.4088, 0.4001, 0.3379], ["H", "2i", 0.4848, 0.8997, 0.6642], ["H", "2i", 0.4454, 0.9615, 0.1427], ["Ni", "1a", 0, 0, 0], ["C", "2i", 0.0084, 0.814, 0.7938], ["C", "2i", 0.1312, 0.2224, 0.087], ["C", "2i", 0.1596, 0.9127, 0.7616], ["C", "2i", 0.1974, 0.5699, 0.5805], ["C", "2i", 0.2708, 0.3404, 0.0603], ["C", "2i", 0.2489, 0.6519, 0.2071], ["C", "2i", 0.3028, 0.9366, 0.631], ["C", "2i", 0.3807, 0.2832, 0.7186], ["C", "2i", 0.3877, 0.4433, 0.6662], ["C", "2i", 0.4218, 0.5231, 0.2968], ["C", "2i", 0.4387, 0.837, 0.1901], ["O", "2i", 0.152, 0.164, -0.004], ["O", "2i", 0.1894, 0.9838, 0.8346]], "relaxed_in": "r²SCAN+rVV10", "starting_structure": "a measured one from the Crystallography Open Database"}, "values": {"magnetic_order": "ferromagnetic", "kind_of_order_is_decided_in_this_method": false, "net_moment_μB_per_formula_unit": 2.0, "magnetisation_T": 0.045, "site_moments_μB": {"N2": 0.04, "Ni": 1.64, "O1": 0.04, "O2": 0.04}}, "ground_state": {"method": "r²SCAN+rVV10", "program": "dft", "energy_above_hull_meV_per_atom": 217}, "notes_on_the_results": {"notes": ["The lowest orders that were compared lie within 1 meV per magnetic atom of each other, so in this method the crystal would order only below about 10 K, if at all, unless other pairs of spins couple more strongly.", "Its volume ends 8% smaller than in the measured structure from which it began. The calculation leaves out thermal and zero-point expansion.", "The magnetic order is undecided, since the lowest states are too close to rank with confidence. One of them has opposed spins and no net moment, and the values are for another.", "This is the lowest state found from nine collinear starts. With the full k-points, and relaxed only where that promised a gain, the best other state, in which the share of Ni–Ni pairs that are opposed is none at 6.05 Å, none at 9.56 Å and all at 10.31 Å, lies within 0.1 meV per Ni of it.", "Removing the spin costs 1.8 eV with no atom moved, so that wasn't relaxed."]}}